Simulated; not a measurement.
{"formula": "TiFe4Rh", "space_group": "F-43m", "property": "relaxed structure and formation energy", "method": {"name": "r²SCAN", "program": "dft", "known_error": "On magnetic metals in our tests, it missed measured formation enthalpies by 0.08 eV per atom and volumes by 2% on average. Its competing phases and elements may have used any of our builds. Put on one zero, their energies agreed within 0.13 meV per atom in nine of ten, but about one magnetic run in fifty ended in another state."}, "notes": ["A learned potential took the relaxation's first steps, and DFT finished it. No distortion of lower symmetry was looked for, except any that an order of spins or orbitals brings, so the crystal may be unstable against one.", "The hull is built from a list of measured and predicted phases of these elements, in the same method. Most of those were relaxed by a learned potential and then loosely by DFT, which in a few left the potential's cell as it was.", "In our tests the cohesive energies of 22 transition metals missed by 0.4 eV per atom on average, and a compound carries its elements' errors in proportion.", "The states at the Fermi level are averaged over about 0.1 eV.", "The formation energy is relative to ω-Ti (lower in r²SCAN than its usual form), ferromagnetic bcc Fe and fcc Rh.", "Our list of phases has no other structure of this formula, so none was compared.", "r²SCAN puts the magnetic metals Cr, Fe and Co too low in energy beside many of their compounds, so one that has been made can seem unstable, most of all where that element is among its competing phases. In our tests, the formation energies of CoSb, Co₂P, Zr₂Co, HfCo₂, FeGe, FeSi and Cr₃Si lay about 0.1 to 0.2 eV per atom above measured ones, but those of Pt's alloys with Cr or Fe (CrPt₃, FePt, FePt₃ and Fe₃Pt) lay about as far below.", "The calculation leaves out spin–orbit coupling, which is strong on Rh, and can change or remove the moments, and with them the order and any gap.", "r²SCAN can give a metal moments that are too large, or that the real one lacks, and can choose the wrong order."], "values": {"formation_energy_eV_per_atom": -0.162, "energy_above_hull_meV_per_atom": 113, "cohesive_energy_eV_per_atom": 4.96, "band_gap_eV": 0.0, "states_at_fermi_level_per_eV_per_atom": 0.85, "unenhanced_sommerfeld_coefficient_mJ_per_K2_per_mol_of_atoms": 2.0, "density_g_per_cm3": 7.98, "volume_Å3_per_atom": 12.97, "magnetic_order": "ferrimagnetic", "kind_of_order_is_decided_in_this_method": true, "net_moment_μB_per_formula_unit": 10.23, "dimensions_of_bonding": 3, "is_polar": false, "nearest_neighbours_Å": {"Fe–Fe": 2.39, "Fe–Rh": 2.81, "Ti–Fe": 2.81}, "neighbours": {"Ti": "12 Fe at 2.81 Å and 4 Rh at 2.93 Å", "Fe": "6 Fe (3 at 2.39 and 3 at 2.40 Å), 3 Rh at 2.81 Å and 3 Ti at 2.81 Å [icosahedron]", "Rh": "12 Fe at 2.81 Å and 4 Ti at 2.93 Å"}, "lowest_mixture_of_other_formulas": [{"formula": "Fe", "share_of_atoms": 0.606}, {"formula": "Ti9Rh11", "space_group": "I4/m", "share_of_atoms": 0.303, "formation_energy_eV_per_atom": -0.842, "structure_is_from": "our own calculations"}, {"formula": "TiFe2", "space_group": "Fd-3m", "share_of_atoms": 0.091, "formation_energy_eV_per_atom": -0.218, "structure_is_by_analogy": true}], "energy_above_that_mixture_meV_per_atom": 113}, "structure": {"cell": {"a": 6.777}, "sites": [["Ti", "4a", 0, 0, 0], ["Fe", "16e", 0.6248, 0.6248, 0.6248], ["Rh", "4c", 0.25, 0.25, 0.25]], "relaxed_in": "r²SCAN", "before_relaxation": {"source": "a calculated one from the Alexandria database", "space_group": "F-43m", "cell": {"a": 6.689}, "sites": [["Ti", "4a", 0, 0, 0], ["Fe", "16e", 0.6253, 0.6253, 0.6253], ["Rh", "4c", 0.25, 0.25, 0.25]]}}, "notes_on_the_results": {"notes": ["The TiFe₂ in the mixture lies 7 meV per atom below a measured form, which is in space group P6_3/mmc (COD 1539904)."]}, "run_times": {"relaxation_and_ground_state": ["The learned potential PET-OMat, first guess at the structure, which DFT may not use (6 atoms): 8 s on 4 vCPUs (AMD EPYC).", "r²SCAN single point (6 atoms, 5×5×5 k-mesh, spin-polarised): 30 s on 4 vCPUs (Intel Xeon).", "r²SCAN relaxation (6 atoms, 8×8×8 k-mesh, spin-polarised, 5 steps): 17 s on 4 vCPUs (Intel Xeon).", "r²SCAN relaxation, 2 runs (12 atoms, 256 k-points, spin-polarised): 30 s (6 steps) and 68 s (7 steps) on 16 vCPUs (Intel Xeon).", "r²SCAN single point, 10 runs: from 6 s (6 atoms, 8×8×8 k-mesh, light settings) to 38 s (12 atoms, 256 k-points, spin-polarised, light settings) on 4 vCPUs (Intel Xeon), summing to 3.7 min.", "r²SCAN single point (12 atoms, 784 k-points, spin-polarised): 82 s on 16 vCPUs (Intel Xeon).", "r²SCAN single point with band energies (6 atoms, 11×11×11 k-mesh, bands at 108 k-points, spin-polarised): 29 s on 4 vCPUs (Intel Xeon).", "Together these used 68 vCPU-minutes."]}}